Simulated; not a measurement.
{"formula": "IrPd2Zn5", "space_group": "I4/mmm", "property": "Mössbauer parameters", "of": {"nucleus": "193Ir"}, "method": {"name": "r²SCAN", "program": "dft", "known_error": "These runs use's own PAW data, which differ from the ground state's."}, "notes": ["Spin–orbit coupling is left out, which can move the gradients at and beside Ir. In our tests it moved some heavy elements' by next to nothing, and Bi's in Bi₂Se₃ by over half."], "values": {"sites": {"Ir": {"isomer_shift_mm_per_s": -0.78, "quadrupole_splitting_mm_per_s": -1.48, "Vzz_1e21_V_per_m2": -9.6, "asymmetry": 0, "Vzz_axis": "along c"}}}, "structure": {"cell": {"a": 3.897, "c": 14.551}, "sites": [["Ir", "2a", 0, 0, 0], ["Pd", "4e", 0, 0, 0.2464], ["Zn", "2b", 0, 0, 0.5], ["Zn", "8g", 0, 0.5, 0.1268]], "relaxed_in": "r²SCAN", "starting_structure": "a calculated one from the Alexandria database"}, "ground_state": {"method": "r²SCAN", "program": "dft", "energy_above_hull_meV_per_atom": 42, "magnetic_order": "none"}, "notes_on_the_results": {"notes": ["The parameters are for atoms at rest. Velocities are for the γ ray of 73 keV. The splitting has the sign of eQVzz, for the ground level's tabulated quadrupole moment Q of +751 mb (Stone, IAEA, INDC(NDS)-0833, 2021).", "By Löwdin's projections in the DFT code, Ir's d orbitals hold 8.64 electrons, and dxy + dx²−y² − (dxz + dyz)/2 − dz² is 0.00, with z along the axis of Vzz. These counts move charge from anions to cations, so they compare only between sites with like neighbours, and to about 0.03 electron. A positive imbalance makes Vzz more positive, but uneven p orbitals, which aren't counted, often outweigh it.", "The isomer shift is against Ir metal, from the density at the nucleus by a straight line that is fitted to the measured shifts of 7 sites. So few sites make the known error itself unsure, and five of them are complex ions, which we calculated in salts of our own choice."]}, "run_times": {"this_property": ["r²SCAN single point with electric field gradients (8 atoms, 3,888 k-points): 39 s on 4 vCPUs (Intel Xeon).", "r²SCAN single point with electric field gradients on a coarser k-mesh as a check (8 atoms, 1,728 k-points): 44 s on 4 vCPUs (Intel Xeon).", "r²SCAN single point (8 atoms, 800 k-points): 26 s on 4 vCPUs (AMD EPYC).", "Together these used 7.3 vCPU-minutes."]}}